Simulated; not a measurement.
{"property": "binding energies and charge levels of a defect pair", "host": "germanium", "formula": "Ge", "space_group": "Fd-3m", "defect": "Al on a site of Ge next to Sb on a site of Ge", "symbol": "Al_Ge–Sb_Ge", "method": "The defects' values and the gaps are calculated by DFT, and not measured. The main ones are the hybrid HSE06's, with r²SCAN's beside them where those were obtained. The program is the DFT code, a plane-wave PAW code, at 420 eV, with one mean-value k-point in each supercell. In every functional the cell is held at r²SCAN's lattice, and the host's sites and the distances between them are r²SCAN's. At each charge r²SCAN relaxed many starts in the small cell (sites, bonds made or broken, spins and random moves), and the best of those in the main cell. HSE06 then relaxed the best few at the charges that might be stable, with further starts where a carrier might settle on one atom. In the main cell the lowest states' energies add r²SCAN's change from that k-point to a 2×2×2 mesh. Charged cells have Kumagai and Oba's correction (Phys. Rev. B 89, 195205), by our own code, with the static permittivity. Band edges are the perfect crystal's in the same functional, a hybrid's from a coarse mesh plus r²SCAN's change to a fine one, and they aren't shifted to the measured gap. As a check of the size, r²SCAN's lowest structures were relaxed again in the large cell. There is no spin–orbit coupling, dispersion term or vibrational energy. Each run's spin is collinear and fixed. Open shells with no net spin were tried only on dangling bonds in a covalent crystal, or where some moments had turned over by themselves. Holes on separate anions were mostly tried only with parallel spins, so their net spin is undecided.", "known_error": "Against 60 measured levels of pairs, most of them in Si and none a deep one in an oxide, this method's HSE06 missed by 0.09 eV on average and by at most 0.42, so close levels or spins may be in the wrong order, and 14 of the 60 came out metastable or at or beyond a band's edge. Against 18 measured binding energies HSE06 missed by 0.21 eV on average and by at most 0.74, nearly always binding too strongly. Other functionals' values weren't checked against measurements. Levels in wide-gap oxides and nitrides are probably less sure, since they move with the share of exact exchange. The large cell moved about 95% of r²SCAN's levels and bindings by 0.09 eV or less, though it tends to move a layered host's further. Searching 61 defects again, with three times the random moves, found a lower state in HSE06 for 5 of them, by 0.2 to 0.5 eV, and at 7 of 183 stable charges.", "definitions": "The two parts are nearest neighbours of their kinds of site, and an interstitial lies beside its partner or on an atom beside it. A binding energy is the separate parts' energy less the pair's, so it's positive where they attract. At a fixed charge the parts share it in the cheapest way that their counted states allow, which may leave a hole (h⁺) or an electron (e⁻) to the crystal. At a given Fermi level each has its own stable charge, and electrons come and go at that level. A neutral defect is the lowest of its neutral state and its charged ones with their carriers given to the crystal, at the band's edge or self-trapped. Each charge has the lowest sites, shape and spin that were found for it, so a level may join states on unlike sites. Levels are thermodynamic. Stable charges, structures and unlabelled values are HSE06's. A level at or just beyond an edge is of a localised state, and may lie inside the real gap, above all where HSE06's is too narrow. Another functional's values are for the same charges, from its own valence band, and may lie outside its own gap. They're left out where no such state was obtained in it, or its lowest isn't counted. A state isn't counted if a carrier has over 30% of its weight spread on the far half of the atoms, so shallow, hydrogen-like levels are missing, and such a donor or acceptor shows as charged across the gap. Nor is one in which the host breaks down at an extreme charge, by joining its anions with more holes than the parts bring or by further atoms leaving their sites, though most that have a milder charge's shape do count, as do most pairs with v_O at +2. Such states weren't searched in full. A state's energy is its cell's less the perfect cell's, with its electrons exchanged at the valence band's top and no reservoir for its atoms. Its nearest atoms are in Å from its middle. An atom's moment is the spin in its share of the cell, which can be a neighbour's dangling bond's. A small v is a vacancy.", "notes_with_values_in_HSE06_unless_they_name_another_method": [], "band_gap_eV": {"HSE06": 0.75, "r2SCAN": 0.35}, "binding_energies": {"at_fixed_charge": [{"reaction": "Al_Ge(-1) + Sb_Ge(+1) → Al_Ge–Sb_Ge(0)", "binding_eV": {"HSE06": 0.43, "r2SCAN": 0.41, "r2SCAN_in_the_large_cell": 0.41}}], "by_fermi_level_in_HSE06": [{"fermi_level": "the valence band's top", "reaction": "Al_Ge(-1) + Sb_Ge(+1) → Al_Ge–Sb_Ge(0)", "binding_eV": {"HSE06": 0.43}}, {"fermi_level": "mid-gap", "reaction": "Al_Ge(-1) + Sb_Ge(+1) → Al_Ge–Sb_Ge(0)", "binding_eV": {"HSE06": 0.43}}, {"fermi_level": "the conduction band's bottom", "reaction": "Al_Ge(-1) + Sb_Ge(+1) → Al_Ge–Sb_Ge(0)", "binding_eV": {"HSE06": 0.43}}], "between_neutral_defects_in_HSE06": {"binding_eV": {"HSE06": 1.18}, "with_their_carriers_in_the_crystal": ["Al_Ge(-1)", "Sb_Ge(+1)"]}, "further_apart_in_r2SCAN": {"charge": 0, "about": "Some pairings beyond nearest neighbours, on the nearest pair's kinds of site, each relaxed once at its spin, with no search. A negative energy means that it's bound more strongly.", "pairings": [{"sites_apart_Å": 4.01, "energy_above_the_nearest_pair_eV": {"r2SCAN": 0.18}}, {"sites_apart_Å": 4.71, "energy_above_the_nearest_pair_eV": {"r2SCAN": 0.21}}, {"sites_apart_Å": 5.68, "energy_above_the_nearest_pair_eV": {"r2SCAN": 0.24}}]}}, "stable_charges_in_HSE06": [0], "charge_transition_levels": [], "parts_alone": {"Al_Ge": {"stable_charges_in_HSE06": [-1], "charge_transition_levels": []}, "Sb_Ge": {"stable_charges_in_HSE06": [1], "charge_transition_levels": []}}, "states": [{"method": "HSE06, with r²SCAN's change to the finer mesh in its energy", "charge": 0, "stable_for_fermi_levels_eV": [0.0, 0.75], "net_spin_μB": 0, "structure": "One Sb lies on a 4-fold site of Ge, with 3 Ge at 2.62 Å and 1 Al at 2.64 Å. One Al lies on a 4-fold site of Ge, with 3 Ge at 2.44 Å and 1 Sb at 2.64 Å. Those two atoms are 2.64 Å apart.", "energy_eV": {"HSE06": 1565.376}, "of_which_Kumagai_Oba_correction_eV": 0, "nearest_atoms": ["Sb 0.76 0.76 -0.76", "Al -0.76 -0.76 0.76", "Ge 0.78 -2.10 2.09", "Ge -2.10 0.78 2.09", "Ge -2.09 -2.09 -0.79", "Ge -0.73 2.28 -2.28", "Ge 2.28 -0.73 -2.28", "Ge 2.28 2.28 0.73"]}], "search": {"charges_tried": [-2, -1, 0, 1, 2], "r2SCAN_relaxations_in_the_small_cell": 171, "r2SCAN_relaxations_in_the_main_cell": 5, "HSE06_relaxations": 1}, "host_crystal": {"lattice": "relaxed in r²SCAN", "primitive_cell_Å": ["0.0000 2.8377 -2.8377", "-2.8373 -2.8377 0.0000", "0.0000 2.8377 2.8377"], "atoms_Å": ["Ge -2.1280 0.7094 -2.1283", "Ge -0.7093 2.1283 2.1283"], "static_permittivity_in_r2SCAN_xx_yy_zz": [17.6, 17.6, 17.6], "supercells": {"small": {"atoms": 64, "nearest_image_Å": 11.3}, "main": {"atoms": 216, "nearest_image_Å": 17.0, "matrix": [[3, 6, 3], [3, 0, 3], [3, 0, -3]], "k_point": [0.23, -0.23, -0.25]}, "large": {"atoms": 440, "nearest_image_Å": 23.7}}}, "run_times": ["search of many r²SCAN relaxations, four at a time, in the small cell, 9 runs (64 atoms): 490 to 2,398 s each on 16 vCPUs (AMD EPYC, Intel Xeon).", "r²SCAN relaxation, in the main cell: 79 s on 32 vCPUs (AMD EPYC).", "r²SCAN relaxation, in the main cell, 8 runs: 6 to 10 s each on one H100.", "HSE06 band edges, in the primitive cell (2 atoms): 10 s on 32 vCPUs (AMD EPYC).", "r²SCAN band edges, in the primitive cell, 2 runs (2 atoms): 6 to 20 s each on 32 vCPUs (AMD EPYC).", "HSE06 relaxation, in the main cell, 2 runs: 16 to 19 s each on one H100.", "r²SCAN single point, in the main cell on 2×2×2 k-points: 239 s on 32 vCPUs (AMD EPYC).", "r²SCAN single point, in the main cell on 2×2×2 k-points, 5 runs: 11 to 12 s each on one H100.", "r²SCAN single point, in the main cell: 5 s on one H100.", "r²SCAN relaxation, in the large cell, 2 runs: 14 to 17 s each on one H100."]}